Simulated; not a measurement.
{"fragment": "Mo(CO)6", "formula": "MoC6O6", "covered_by": "CO*, 16 in the cell, or 9.1 a nm²", "face": "Mo(110)", "about": "Part of a network of reactions for the thermal atomic layer deposition of Mo on itself. The slab was cut from the crystal at rev-vdW-DF2's lattice (a = 3.149 Å), and is 6.7 Å thick, with its lowest 50% of atoms held. In rev-vdW-DF2's tests of this slab with Cl, CO and an adatom, a finer k-mesh than the energies' moved an energy of adsorption by up to 0.03 eV (1.5%), a wider cell (where the site was the same) by 0.02 eV (0.8%), and more held layers by 0.02 eV (0.9%), where the percentages are of those energies' mean size. ", "method": "Plane-wave PAW DFT in our DFT code. rev-vdW-DF2 made the structures and vibrations, from starts that learned potentials proposed, and r²SCAN+rVV10, optB88-vdW and RPBE are single points on those structures. optB88-vdW is close kin to rev-vdW-DF2, so their agreement shows little. RPBE has no dispersion, so it binds large fragments too weakly, to the slab and to each other. A star marks what is adsorbed. Energies are electronic, with no zero-point energy unless they say so. PET-MAD ran with D3 dispersion. The slab is Mo100, with its lowest 50 atoms held, in a cell of 1.75 nm² by 27.5 Å, with a dipole correction. Its k-mesh is 2×2 shifted for structures and 3×3 for energies, which are extrapolated from a Gaussian smearing of 0.2 eV. Each energy had a search for lower electronic states. rev-vdW-DF2's also tested for a magnet, and the other methods have spin only where it found one. In a bond or a structure the slab's atoms are marked (s) and the layer's (l), and z is from the slab's highest atom under the layer alone. Atoms count as bonded within 1.22 times the sum of their covalent radii plus 0.1 Å, and hollows of different stacking aren't told apart. Wavenumbers are with the slab held still, so by the reduced mass the stretch of a bond to one of its atoms is too low, by up to about half where that atom is much the lighter. The layer is held still too, so the stretch of a heavy atom's bond to one of its light atoms can be several times too low. The layer's copies are spectators, and whatever the equation names is added to them. Every structure has that same count, which stay whole on the slab but are arranged anew, and its energy is taken against the layer alone, as its own search arranged it, which needn't be the lowest way. What is added can squeeze the spectators into the rest of a small cell, which can cost more than on a wide face at this coverage. Only a metal atom that is added, bare or in a complex, may bond to spectators, and not if one of its ligands is their like. Any other bond to one counts as another species, and so as another step. Whether such a layer would form, or last at a process's temperature, isn't tested here.", "the_layer_alone_in_rev-vdW-DF2": {"copies_by_their_bonds": {"C to 1 Mo": 5, "C to 3 Mo": 4, "C to 2 Mo": 3, "C to 2 Mo; O to 1 Mo": 2, "C to 3 Mo; O to 1 Mo": 1, "C to 4 Mo; O to 2 Mo": 1}}, "known_errors": ["Against 9 binding energies of H, O and small molecules on Ru, Rh and Ir, derived from measurements, the mean absolute error was 0.33 eV (29% of the mean size) in rev-vdW-DF2, 0.49 (43%) in r²SCAN+rVV10, 0.33 (29%) in optB88-vdW and 0.29 (25%) in RPBE. In rev-vdW-DF2, all of them were too strong. RPBE's error is mostly that of NH₃ and two alkanes, which it binds too weakly or not at all. In rev-vdW-DF2, 7 differences between them of over 0.2 eV (0.61 on average) were 25% off, and 100% had the right sign. So rev-vdW-DF2 missed our pass mark (0.2 eV and 25%, with differences under 50% off and 85% right in sign). Trends between faces are barely tested. No measured case had a halogen, a precursor or a large ligand, or was on Mo or a compound.", "In all 26 whole reactions that were checked against tabulated enthalpies (of metal halides, carbonyls and RuO₄), all four methods put the way from the gaseous precursor to the film too far uphill, by a mean 1.6 to 1.9 eV a molecule (47% to 57% of the mean size). Their spread doesn't show this error, and how it's shared among the steps is unknown.", "That check is of clean faces. Among spectators only two values were checked, water's binding among O on Ru and CO's barrier to burning among O on Rh (with 0.44 of a layer, against the measured 0.5), and the mean absolute error was 0.18 eV (20% of the mean size) in rev-vdW-DF2, 0.33 (37%) in r²SCAN+rVV10, 0.18 (21%) in optB88-vdW and 0.27 (30%) in RPBE. These are too few for a pass.", "A lower arrangement may exist. A fragment that is no step's reactant has seldom had such a start.", "Of 161 random states and tops on covered faces, a search twice as long from another seed found one lower by over 0.1 eV for 29 (18%), by 1.12 eV at most, and only a higher one for 25. It found one for 1 of the 2 that had none.", "In 14 random cases with no spin in the narrower cells, VASP's r²SCAN+rVV10 gave the saddles' heights over their two ends within 0.008 eV of this program's on average (1.0% of their mean size), and 0.04 eV at worst."], "search": "The learned potential PET-MAD relaxed 56 starts, and then 32 changes to the lowest. The starts brought the free molecule down onto the layer or into a hole in it, or took its poses from the clean face, so a lower form may lie behind a barrier. Another learned potential relaxed the lowest again. DFT relaxed 5 of the proposed structures.", "reaction": "Mo(CO)6(g) → Mo(CO)6*", "its_energy_eV": {"covered": {"rev-vdW-DF2": -2.56, "r²SCAN+rVV10": -2.86, "optB88-vdW": -2.4, "RPBE": 1.01, "range": "3.87 eV, 175% of their mean size (0.46 eV without RPBE)", "signs": "differ, but only by RPBE's"}, "clean": {"rev-vdW-DF2": -4.69, "r²SCAN+rVV10": -5.26, "optB88-vdW": -4.4, "RPBE": -2.05}}, "rise_from_the_clean_face_eV": {"rev-vdW-DF2": 2.12, "r²SCAN+rVV10": 2.4, "optB88-vdW": 2.0, "RPBE": 3.06, "range": "1.06 eV, 44% of their mean size (0.40 eV without RPBE)", "signs": "agree"}, "in_rev-vdW-DF2": {"bonded": "Mo to 3 Mo; C to 3 Mo (×3); O to 1 Mo; O to 2 Mo (×2)", "bonded_on_the_clean_face": "Mo to 4 Mo; C to 3 Mo (×3); O to 1 Mo; O to 2 Mo; O to 3 Mo", "bonds_to_the_slab_Å": {"Mo1–Mo(s)": [2.87, 2.98, 3.0], "C4–Mo(s)": [2.23, 2.24, 2.54], "O5–Mo(s)": [2.12], "C6–Mo(s)": [2.13, 2.27, 2.43], "O7–Mo(s)": [2.13, 2.33], "C12–Mo(s)": [2.17, 2.2, 2.35], "O13–Mo(s)": [2.12, 2.26]}, "own_bonds_Å": {"Mo1–C2": 2.1, "C2–O3": 1.14, "Mo1–C4": 2.1, "C4–O5": 1.26, "Mo1–C6": 2.15, "C6–O7": 1.33, "Mo1–C8": 2.11, "C8–O9": 1.14, "Mo1–C10": 2.08, "C10–O11": 1.14, "Mo1–C12": 2.08, "C12–O13": 1.35}, "bader_charge_e": -2.4, "bader_charges_e": {"Mo1": 1.36, "C2": 0.97, "O3": -1.05, "C4": 0.08, "O5": -1.06, "C6": -0.15, "O7": -1.06, "C8": 0.96, "O9": -1.06, "C10": 0.93, "O11": -1.05, "C12": -0.21, "O13": -1.05}, "work_function_eV": {"the_layer_alone": 6.41, "with_it": 6.13}, "wavenumbers_cm-1": "23 62 65 85 112 119 128 134 154 191 208 248 275 282 292 318 338 346 355 368 379 384 391 403 430 440 453 469 480 493 507 520 582 1088 1135 1361 2041 2042 2064", "to_the_nearest_spectators_Å": ["C8–O(l) 2.63", "C2–O(l) 2.70", "O5–C(l) 2.77"], "structure_Å": "Mo1 0.00 0.00 2.34; C2 1.53 -0.37 3.72; O3 2.28 -0.40 4.58; C4 -1.73 0.89 1.55; O5 -2.68 1.62 1.95; C6 -0.02 -1.88 1.29; O7 0.21 -3.16 1.60; C8 -1.03 -1.00 3.89; O9 -1.37 -1.52 4.84; C10 -0.10 1.73 3.48; O11 -0.16 2.68 4.12; C12 1.64 0.66 1.24; O13 2.96 0.68 1.51; Mo(s) -1.77 -0.76 0.03; Mo(s) 0.98 -0.79 -0.24; Mo(s) 0.03 1.78 -0.06; Mo(s) -2.79 1.86 -0.15; Mo(s) -0.89 -3.33 -0.22; Mo(s) 1.77 -3.39 -0.11; Mo(s) 2.75 1.84 -0.25; Mo(s) 3.69 -0.71 -0.11; O(l) -3.16 -1.85 2.61; O(l) 2.98 -2.32 2.54; C(l) -2.63 4.37 1.65"}, "run_times": ["a search for a fragment's layers with the learned potential PET-MAD (166 atoms): 9,360 s on 16 vCPUs (AMD EPYC).", "anneals by molecular dynamics, and relaxations with a learned potential, and not DFT (132 atoms): 78 s on one shared H100.", "relaxations with a learned potential, and not DFT, 2 runs (132 to 145 atoms): 2 to 4 s each on one shared H100.", "rev-vdW-DF2 relaxation of a slab in our DFT code, 9 runs (132 to 145 atoms): 332 to 1,587 s each on 16 vCPUs (AMD EPYC, Intel Xeon).", "rev-vdW-DF2 single point on a slab in our DFT code, with a search for lower electronic states, 2 runs (132 atoms): 164 to 453 s each on 16 vCPUs (AMD EPYC, Intel Xeon).", "a search for a fragment's poses with the learned potential PET-MAD (113 atoms): 598 s on 16 vCPUs (AMD EPYC).", "a search for a fragment's poses among spectators with the learned potential PET-MAD (145 atoms): 1,848 s on 16 vCPUs (AMD EPYC).", "a run of our DFT code that needed more memory, 3 runs (132 to 145 atoms): 203 to 499 s each on 16 vCPUs (AMD EPYC, Intel Xeon).", "rev-vdW-DF2 single point on a slab in our DFT code, with a search for lower electronic states, 3 runs (132 to 145 atoms): 587 to 1,475 s each on 32 vCPUs (Intel Xeon).", "r²SCAN+rVV10 single point on a slab in our DFT code, with a search for lower electronic states, 3 runs (132 to 145 atoms): 353 to 1,906 s each on 16 vCPUs (AMD EPYC, Intel Xeon).", "optB88-vdW single point on a slab in our DFT code, with a search for lower electronic states, 3 runs (132 to 145 atoms): 172 to 203 s each on 16 vCPUs (AMD EPYC, Intel Xeon).", "RPBE single point on a slab in our DFT code, with a search for lower electronic states, 3 runs (132 to 145 atoms): 139 to 350 s each on 16 vCPUs (Intel Xeon).", "rev-vdW-DF2 force constants of an adsorbate by finite differences in our DFT code, 3 runs (145 atoms): 1,214 to 3,187 s each on 16 vCPUs (AMD EPYC, Intel Xeon).", "rev-vdW-DF2 relaxation with a molecule's height held in our DFT code, with the learned potential PET-MAD choosing the steps (145 atoms): 1,542 s on 16 vCPUs (Intel Xeon)."]}